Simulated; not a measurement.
{"formula": "AuInZrS3", "space_group": "Cmcm", "property": "electric field gradients and quadrupole couplings", "method": {"name": "r²SCAN", "program": "dft", "known_error": "These runs use's own PAW data, which differ from the ground state's."}, "notes": ["The gradients are for atoms at rest. Vzz is the tensor's principal value of largest size. A coupling is the size of eQVzz/h, for the isotope's tabulated quadrupole moment Q (Stone, IAEA, INDC(NDS)-0833, 2021). A site's number counts its element's sites in the structure's order.", "Spin–orbit coupling is left out, which can move the gradients at and beside Au and In. In our tests it moved some heavy elements' by next to nothing, and Bi's in Bi₂Se₃ by over half."], "caution": "Some of these results are doubtful; see the notes after them.", "structure": {"cell": {"a": 3.697, "b": 14.765, "c": 10.046}, "sites": [["Au", "4c", 0, 0.3187, 0.25], ["In", "4c", 0, 0.6782, 0.25], ["Zr", "4a", 0, 0, 0], ["S", "4c", 0, 0.045, 0.25], ["S", "8f", 0, 0.3805, 0.0288]], "relaxed_in": "r²SCAN", "starting_structure": "a calculated one from the Open Quantum Materials Database"}, "values": {"sites": {"Au": {"Vzz_1e21_V_per_m2": -27.5, "asymmetry": 0.44, "Vzz_axis": "along c", "isotope": "197Au", "quadrupole_coupling_size_MHz": 363, "highest_NQR_line_MHz": 187}, "In": {"Vzz_1e21_V_per_m2": 13.0, "asymmetry": 0.76, "isotope": "115In", "quadrupole_coupling_size_MHz": 242, "highest_NQR_line_MHz": 38.4}, "Zr": {"Vzz_1e21_V_per_m2": 5.09, "asymmetry": 0.1, "isotope": "91Zr", "quadrupole_coupling_size_MHz": 21.7, "highest_NQR_line_MHz": 6.48}, "S1": {"Vzz_1e21_V_per_m2": 1.57, "asymmetry": 1.0, "isotope": "33S", "quadrupole_coupling_size_MHz": 2.63, "highest_NQR_line_MHz": 1.52}, "S2": {"Vzz_1e21_V_per_m2": 7.0, "asymmetry": 0.29, "isotope": "33S", "quadrupole_coupling_size_MHz": 11.8, "highest_NQR_line_MHz": 5.96}}}, "ground_state": {"method": "r²SCAN", "program": "dft", "energy_above_hull_meV_per_atom": 105, "magnetic_order": "none"}, "notes_on_the_results": {"notes": ["By Löwdin's projections in the DFT code, Au's d orbitals hold 9.68 electrons, and dxy + dx²−y² − (dxz + dyz)/2 − dz² is +0.08, with z along the axis of Vzz. These counts move charge from anions to cations, so they compare only between sites with like neighbours, and to about 0.03 electron. A positive imbalance makes Vzz more positive, but uneven p orbitals, which aren't counted, often outweigh it.", "The gradient at Au is less sure than the known error says. Those of linear gold(I) were 11 to 38% too small, and those of square-planar gold(III) up to 1.9 mm/s off, most of all where the measured one is near zero.", "Where the asymmetry is near 1, Vzz's sign and axis say little.", "The remaining notes are on the crystal's structure and ground state.", "In r²SCAN, a gap as narrow as this crystal's is often half the real one, or less."]}, "run_times": {"this_property": ["r²SCAN single point with electric field gradients (12 atoms, 144 k-points): 13 s on 4 vCPUs (Intel Xeon).", "r²SCAN single point (12 atoms, 144 k-points): 22 s on 4 vCPUs (AMD EPYC).", "Together these used 2.3 vCPU-minutes."]}}